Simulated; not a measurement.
{"formula": "C16H18O8Zn", "space_group": "C2", "property": "orbital make-up of the electronic states", "method": {"name": "r²SCAN+rVV10, with Löwdin's projections of the states", "program": "our DFT code", "known_error": "In our tests on 61 crystals, our DFT code and VASP agreed within 0.05 eV on a centre and 1 point on a share nine times in ten, but another choice of orbitals often changes a share by 10 to 60% of itself, and typically moves a centre by 0.1 eV, or by 0.3 for an early metal's d and 0.7 for a metal's p."}, "notes": ["Our DFT code projects the states on free atoms' orbitals, made orthogonal by Löwdin's method, and our own script averages over energy, so counts and shares are approximate.", "A shell's centre is the mean energy of the middle 80% of its filled states, over all its element's atoms, and its marks are the means around their 10% and 90% points. Its count includes its share of the bonds, so a formally empty shell has one too.", "What a shell has below the lowest energy that is counted, as in the 2s bands of N, O and F, is left out, so its count can be short.", "In our tests against measurement (in arXiv:1505.05245 and arXiv:2007.11150), r²SCAN put the d states of Zn and Cd 1.6 to 3.2 eV too high.", "Energies are from the valence-band top, and states are counted down to −12 eV, or −17 for Zn 3d. A shell may have gaps between its marks, so its centre is a mean and needn't be a level. Weight in a distant band can pull a mark far out, and the centre too.", "The shares of the highest filled and the lowest empty state are means over any states that are degenerate with them. Those within 0.3 eV can differ, since a flatter band nearby can outweigh that state.", "The rest of the states lies in shells that aren't named, such as most elements' outer s, or in no orbital, as between the atoms. Most metals' empty p shells aren't projected on, so their neighbours' counts and shares take in part of that weight.", "The remaining notes are on the crystal's structure and ground state.", "In a crystal of molecules, the gap in r²SCAN+rVV10 was typically 35 to 45% narrower than by G₀W₀ in our tests."], "values": {"filled_shells": {"Zn 3d": {"electrons_per_atom": 10.0, "centre_eV": -5.04, "lower_mark_eV": -6.5, "upper_mark_eV": -3.2}, "H 1s": {"electrons_per_atom": 0.6, "centre_eV": -6.0, "lower_mark_eV": -9.4, "upper_mark_eV": -2.9}, "C 2p": {"electrons_per_atom": 2.7, "centre_eV": -4.94, "lower_mark_eV": -9.3, "upper_mark_eV": -1.0}, "O 2p": {"electrons_per_atom": 4.7, "centre_eV": -4.51, "lower_mark_eV": -8.5, "upper_mark_eV": -1.7}}, "shares_within_0.3_eV_of_the_valence_band_top_percent": {"C 2p": 72, "O 2p": 24, "H 1s": 2, "the rest": 1}, "shares_within_0.3_eV_of_the_conduction_band_bottom_percent": {"C 2p": 84, "O 2p": 6, "H 1s": 3, "the rest": 7}, "shares_of_the_highest_filled_state_percent": {"C 2p": 74, "O 2p": 23, "H 1s": 2, "the rest": 1}, "shares_of_the_lowest_empty_state_percent": {"C 2p": 90, "H 1s": 1, "O 2p": 1, "the rest": 8}}, "structure": {"cell": {"a": 11.495, "b": 5.111, "c": 13.115, "beta": 100.44}, "sites": [["Zn", "2a", 0, 0.0279, 0], ["H", "4c", -0.0065, 0.4412, 0.6333], ["H", "4c", 0.0339, 0.4456, 0.8952], ["H", "4c", 0.0717, 0.0147, 0.3295], ["H", "4c", 0.0992, 0.7707, 0.7485], ["H", "4c", 0.1026, 0.1395, 0.5341], ["H", "4c", 0.1624, 0.3246, 0.9351], ["H", "4c", 0.1804, 0.6789, 0.4474], ["H", "4c", 0.2049, 0.1224, 0.7771], ["H", "4c", 0.2318, 0.911, 0.8857], ["C", "4c", 0.0887, 0.4567, 0.6396], ["C", "4c", 0.1464, 0.723, 0.1108], ["C", "4c", 0.1487, 0.6464, 0.7051], ["C", "4c", 0.1492, 0.2882, 0.5845], ["C", "4c", 0.1671, -0.0026, 0.3397], ["C", "4c", 0.2282, 0.8097, 0.4046], ["C", "4c", 0.2257, 0.5192, 0.1697], ["C", "4c", 0.2287, 0.1677, 0.2852], ["O", "4c", 0.0372, 0.7363, 0.114], ["O", "4c", 0.0767, 0.284, 0.9195], ["O", "4c", 0.1618, 0.3479, 0.2238], ["O", "4c", 0.1927, 0.8815, 0.0563]], "relaxed_in": "r²SCAN+rVV10", "starting_structure": "a measured one from the Crystallography Open Database"}, "ground_state": {"method": "r²SCAN+rVV10", "program": "our DFT code", "energy_above_hull_meV_per_atom": 170, "magnetic_order": "none"}, "notes_on_the_results": {"notes": ["The remaining notes are on the crystal's structure and ground state.", "Its volume ends 7% smaller than in the measured structure from which it began. The calculation leaves out thermal and zero-point expansion."]}, "run_times": {"this_property": ["Our DFT code, r²SCAN+rVV10 single point with density of states (43 atoms, 108 k-points, 720-point k-mesh for the density of states): 2.1 min on 16 vCPUs (AMD EPYC)."]}}